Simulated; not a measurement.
{"fragment": "SiC", "formula": "SiC", "face": "Al₃Ta(110)", "about": "Part of a survey of atoms and small clusters of C, B, Si and P, some with N or O, which a precursor or co-reactant might leave in the thermal atomic layer deposition of Al3Ta on itself. The slab was cut from the crystal at rev-vdW-DF2's lattice (a = 3.846, c = 8.550 Å), and is 8.1 Å thick, with its lowest 57% of atoms held and Al outermost. In rev-vdW-DF2 it had the lowest surface energy of 23 endings of 9 low-index faces that aren't polar, each in its smallest cell, at chemical potentials midway between those of the film's equilibria with its two neighbouring solids. In rev-vdW-DF2's tests of this slab with Cl, CO and an adatom, a finer k-mesh than the energies' moved an energy of adsorption by up to 0.01 eV (0.7%), a wider cell (where the site was the same) by 0.01 eV (0.6%), and more held layers by 0.04 eV (2.3%), where the percentages are of those energies' mean size.", "method": "Plane-wave PAW DFT. rev-vdW-DF2 made the structures and vibrations, from starts that learned potentials proposed, and r²SCAN+rVV10, optB88-vdW and RPBE are single points on those structures. optB88-vdW is close kin to rev-vdW-DF2, so their agreement shows little, and RPBE has no dispersion, so it binds large fragments too weakly. A star marks what is adsorbed. Each fragment is alone in its cell on a clean face, where a film that grows is crowded and rough. Energies are electronic, with no zero-point energy unless they say so. The slab is Al66Ta18, with its lowest 48 atoms held, in a cell of 1.40 nm² by 22.5 Å, with a dipole correction. Its k-mesh is 2×2 shifted for structures and 3×3 for energies, which are extrapolated from a Gaussian smearing of 0.2 eV. Each energy had a search for lower electronic states. rev-vdW-DF2's also tested for a magnet, and the other methods have spin only where it found one. Free molecules and solids were relaxed in rev-vdW-DF2 too, in cells and meshes of their own, and each method has one cutoff for them and the slab. Atoms count as bonded within 1.22 times the sum of their covalent radii plus 0.1 Å, and hollows of different stacking aren't told apart. Wavenumbers are with the slab held still, so by the reduced mass the stretch of a bond to one of its atoms is too low, by up to about half where that atom is much the lighter.", "search": "The learned potential PET-MAD relaxed 40 starts, which were made by docking it at random sites. It then tried 16 changes to the lowest. Another learned potential relaxed 48 more starts. DFT relaxed 4 of the proposed structures.", "known_errors": ["Against 9 binding energies of H, O and small molecules on Ru, Rh and Ir, derived from measurements, the mean absolute error was 0.33 eV (29% of the mean size) in rev-vdW-DF2, 0.49 (43%) in r²SCAN+rVV10, 0.33 (29%) in optB88-vdW and 0.29 (25%) in RPBE. In rev-vdW-DF2, all of them were too strong. RPBE's error is mostly that of NH₃ and two alkanes, which it binds too weakly or not at all. In rev-vdW-DF2, 7 differences between them of over 0.2 eV (0.61 on average) were 25% off, and 100% had the right sign. So rev-vdW-DF2 missed our pass mark (0.2 eV and 25%, with differences under 50% off and 85% right in sign). Trends between faces are barely tested. No measured case had a halogen, a precursor or a large ligand, or was on Mo or a compound.", "No measured case had B, Si, P, a bare cluster or a C–C scission, and the error in an energy of formation grows with each atom.", "A random 75 early fragments were searched again, about three times as hard and from another seed. In rev-vdW-DF2 that found a state over 0.1 eV lower (3% of a mean formation energy) in 6 of them, by at most 0.8 eV. The larger ones among them had had about 50 to 65 starts on PET-MAD, where later ones have 112."], "formation_energy_eV": {"reaction": "CH4(g) + SiH4(g) → SiC* + 4 H2(g)", "rev-vdW-DF2": 1.67, "r²SCAN+rVV10": 2.01, "optB88-vdW": 1.69, "RPBE": 2.19, "range": "0.52 eV, 28% of their mean size (0.34 eV without RPBE)", "signs": "agree"}, "in_rev-vdW-DF2": {"bonded": "C to 2 Al and 1 Ta; Si to 2 Al and 1 Ta", "bonds_to_the_slab_Å": {"C1–Al(s)": [1.94, 1.94], "C1–Ta(s)": [2.35], "Si2–Al(s)": [2.54, 2.55], "Si2–Ta(s)": [2.89]}, "own_bonds_Å": {"C1–Si2": 1.83}, "bader_charge_e": -2.46, "bader_charges_e": {"C1": -2.48, "Si2": 0.02}, "work_function_eV": {"clean": 4.01, "with_it": 4.38}, "d_band_centre_of_the_bonded_atoms_when_clean_eV": 0.47, "largest_move_of_a_slab_atom_Å": 0.17, "wavenumbers_cm-1": "156 216 242 344 539 809", "poses_and_their_eV_above_it_on_the_structures_mesh": [["C to 2 Al and 1 Ta; Si to 2 Al and 1 Ta", 0.0], ["C to 2 Al and 1 Ta; Si to 3 Al and 1 Ta", 0.13], ["C to 3 Al and 1 Ta; Si to 3 Al", 0.46]], "structure_Å": "C1 0.00 0.00 0.83; Si2 0.01 1.67 1.56; Ta(s) 0.00 1.06 -1.26; Al(s) 1.46 -1.08 0.13; Al(s) -1.46 -1.08 0.13; Al(s) -1.42 3.20 0.10; Al(s) 1.43 3.20 0.10"}, "run_times": ["a search for a fragment's poses with the learned potential PET-MAD (86 atoms): 101 s on 16 vCPUs (AMD EPYC).", "relaxations with a learned potential, and not DFT (86 atoms): 6 s on one shared H100.", "rev-vdW-DF2 relaxation of a slab, 5 runs (84 to 86 atoms): 35 to 160 s each on 16 vCPUs (AMD EPYC).", "rev-vdW-DF2 single point on a slab, with a search for lower electronic states, 3 runs (84 to 86 atoms): 15 to 352 s each on 16 vCPUs (AMD EPYC).", "r²SCAN+rVV10 single point on a slab, with a search for lower electronic states, 2 runs (84 to 86 atoms): 89 to 137 s each on 16 vCPUs (AMD EPYC).", "optB88-vdW single point on a slab, with a search for lower electronic states, 2 runs (84 to 86 atoms): 43 to 63 s each on 16 vCPUs (AMD EPYC, Intel Xeon).", "RPBE single point on a slab, with a search for lower electronic states, 2 runs (84 to 86 atoms): 25 to 34 s each on 16 vCPUs (AMD EPYC).", "rev-vdW-DF2 force constants of an adsorbate by finite differences in the DFT code (86 atoms): 406 s on 16 vCPUs (Intel Xeon)."]}